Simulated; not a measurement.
{"formula": "C4H9O3ReS", "space_group": "P2_12_12_1", "property": "effective masses", "method": {"name": "r²SCAN+rVV10 without spin–orbit coupling or phonons, as the bare bands' conductivity masses, averaged over each edge's carriers at 300 K", "program": "The DFT code and BoltzTraP2 26.3.1"}, "notes": ["A carrier's mass is the harmonic mean over directions.", "The distance to the next band is the least at one k-point, among the states within 0.1 eV of the edge.", "A density-of-states mass gives the effective density of states at 300 K, and can lie under the conductivity mass where a band isn't parabolic.", "Spin–orbit coupling on its heavy atoms can change the masses markedly.", "Coordinates of k are in the reciprocal axes of the conventional cell.", "The remaining notes are on the crystal's structure and ground state.", "In a crystal of molecules, the gap in r²SCAN+rVV10 was typically 35 to 45% narrower than by G₀W₀ in our tests."], "caution": "Some of these results are doubtful; see the notes after them.", "values": {"electron_mass_mₑ": 16, "electron_masses_by_direction_mₑ": {"along a": 10, "along c": 20, "along b": 24}, "electron_density_of_states_mass_mₑ": 12, "effective_density_of_conduction_states_at_300_K_per_cm3": 1.1e+21, "conduction_bottom_at": "near k = (0.42, 0, 0)", "distance_to_the_next_conduction_band_eV": 0.0, "hole_mass_mₑ": 5.8, "hole_masses_by_direction_mₑ": {"along b": 2.6, "along a": 10, "along c": 35}, "hole_density_of_states_mass_mₑ": 8.5, "effective_density_of_valence_states_at_300_K_per_cm3": 6.2e+20, "valence_top_at": "near k = (0.02, 0.44, 0.05)", "distance_to_the_next_valence_band_eV": 0.0}, "structure": {"cell": {"a": 5.702, "b": 7.829, "c": 16.692}, "sites": [["Re", "4a", 0.0965, 0.032, 0.3744], ["H", "4a", 0.0076, 0.6838, 0.9446], ["H", "4a", 0.0615, 0.5672, 0.2698], ["H", "4a", 0.074, 0.016, 0.6797], ["H", "4a", 0.1359, 0.3057, 0.9527], ["H", "4a", 0.165, 0.9174, 0.132], ["H", "4a", 0.1827, 0.5226, 0.4198], ["H", "4a", 0.2097, 0.3539, 0.7076], ["H", "4a", 0.238, 0.8666, 0.6225], ["H", "4a", 0.2419, 0.5799, 0.7228], ["C", "4a", 0.0402, 0.0485, 0.5533], ["C", "4a", 0.1678, 0.5415, 0.2168], ["C", "4a", 0.1753, 0.4412, 0.9601], ["C", "4a", 0.1819, 0.9999, 0.6262], ["O", "4a", 0.1837, 0.0257, 0.4826], ["O", "4a", 0.1939, 0.2286, 0.3446], ["O", "4a", 0.237, 0.864, 0.331], ["S", "4a", 0.2324, 0.5185, 0.5626]], "relaxed_in": "r²SCAN+rVV10", "starting_structure": "a measured one from the Crystallography Open Database"}, "ground_state": {"method": "r²SCAN+rVV10", "program": "dft", "energy_above_hull_meV_per_atom": 210, "magnetic_order": "none"}, "notes_on_the_results": {"notes": ["The remaining notes are on the crystal's structure and ground state.", "Its volume ends 5% smaller than in the measured structure from which it began. The calculation leaves out thermal and zero-point expansion.", "The crystal's relaxation began in space group P2_1 with 72 atoms in the primitive cell, and ended within 0.03 Å of the higher symmetry of space group P2_12_12_1."], "on_the_method": {"known_error": "We have no test on crystals of molecules or on bands as narrow as its electrons' and holes', whose masses depend strongly on the functional, and whose real carriers often hop as small polarons."}}, "run_times": {"this_property": ["r²SCAN+rVV10 single point with band energies, 6 runs (72 atoms, 12 k-points): from 23 s (bands at 2 k-points) to 9.1 min (bands at 320 k-points) on 16 vCPUs, summing to 28 min.", "BoltzTraP2, band interpolation and Boltzmann transport (72 atoms, 12 bands, 319 irreducible k-points): 7 s on 4 vCPUs (AMD EPYC).", "Together these used 7.4 vCPU-hours."]}}